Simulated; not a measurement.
{"formula": "CuInGeS4", "space_group": "I-4", "property": "lattice thermal conductivity", "of": {"temperature_K": 300}, "method": {"name": "the phonons' Boltzmann equation with three-phonon, four-phonon and isotope scattering, and wave-like tunnelling between branches, on forces from r²SCAN", "program": "The DFT code, phono3py 4.13 and FourPhonon 1.3, with our own scripts for the force constants", "known_error": "In our test of r²SCAN near 300 K on 44 crystals that are bonded in three dimensions, it lay typically 13% above single crystals' measured values and 50% above polycrystals', and one in ten was off by a factor of 2."}, "notes": ["The crystal is taken as perfectly ordered, and any mixing of its elements on one kind of site, as in a solid solution, would usually lower the conductivity, and greatly if their masses differ widely.", "The conductivity is a mean over directions, for the perfect lattice as it is at 0 K, whether or not that survives to this temperature.", "The force constants were fitted to the forces in 206 randomly displaced supercells, with Born charges found by perturbation theory with r²SCAN.", "The strongest bonds set the cubic forces' share, which says little of a loosely held atom.", "The carriers' medians are weighted by the heat that each mode carries, and that of the free path needn't be the product of the other two. These medians follow whichever modes still carry the heat, so more scattering can raise them.", "Branches are counted from the lowest at each wavevector.", "The phonons' mesh has 1,694 wavevectors, and a listed mode's share of the heat is that of all its equivalent wavevectors together. The modes nearest Γ also stand for the longer waves that the mesh misses, so their shares, and those of the lowest frequencies, depend on the mesh. The four-phonon rates are sampled at random, so the lifetime and share of a mode that is scattered mostly that way can be far off.", "Tunnelling between branches is in the conductivity, and is left out of the shares of the heat and of the medians.", "The grains' walls are taken to scatter every phonon. The values by axis within one grain include tunnelling.", "Wavevectors q are in the reciprocal axes of the conventional cell.", "The remaining notes are on the crystal's structure and ground state.", "r²SCAN puts Cu's and Ag's filled d levels too high, so such a compound's gap is typically 0.6 to 1.1 eV too narrow, and can close."], "structure": {"cell": {"a": 5.573, "c": 10.092}, "sites": [["Cu", "2a", 0, 0, 0], ["In", "2b", 0, 0, 0.5], ["Ge", "2c", 0, 0.5, 0.25], ["S", "8g", 0.2264, 0.2444, 0.1342]], "relaxed_in": "r²SCAN", "starting_structure": "a calculated one from the Materials Project"}, "values": {"conductivity_W_per_m_K": 7.8, "conductivity_by_axis_W_per_m_K": {"a": 6.5, "b": 6.5, "c": 10}, "isotopically_pure_conductivity_W_per_m_K": 7.9, "conductivity_in_100_nm_grains_W_per_m_K": 3.5, "conductivity_by_axis_within_one_100_nm_grain_W_per_m_K": {"a": 3.0, "b": 3.0, "c": 4.7}, "frequency_below_which_heat_is_carried_in_100_nm_grains_cm-1": {"50%": 50, "90%": 71}, "percent_of_heat_by_the_lowest_three_branches_in_100_nm_grains": 94, "lattice_thermal_diffusivity_mm2_per_s": 4.7, "isochoric_heat_capacity_MJ_per_m3_K": 1.67, "heat_carriers": {"median_free_path_nm": 110, "median_speed_km_per_s": 2.3, "median_lifetime_ps": 39, "percent_of_heat_capacity_that_carries_half_the_heat": 0.88}, "frequency_below_which_heat_is_carried_cm-1": {"50%": 40, "90%": 65}, "percent_of_heat_by_frequency_cm-1": {"0 to 20": 15, "20 to 30": 18, "30 to 40": 17, "40 to 50": 17, "50 to 60": 16, "60 to 70": 11, "70 to 80": 4, "over 80": 2}, "percent_of_heat_by_branch": {"1": 37, "2": 31, "3": 29, "4": 0, "5": 1, "6": 1, "7 to 21": 1}, "modes_that_carry_the_most_heat": [{"branch": 3, "at": "q = (1/11, 0, 0)", "equivalent_wavevectors": 4, "frequency_cm-1": 21, "speed_km_per_s": 3.8, "lifetime_ps": 140, "percent_of_heat": 3.3}, {"branch": 3, "at": "q = (1/11, 0, 1/7)", "equivalent_wavevectors": 8, "frequency_cm-1": 33, "speed_km_per_s": 4.3, "lifetime_ps": 64, "percent_of_heat": 3.0}, {"branch": 2, "at": "q = (1/11, 0, 1/7)", "equivalent_wavevectors": 8, "frequency_cm-1": 20, "speed_km_per_s": 2.8, "lifetime_ps": 130, "percent_of_heat": 2.6}, {"branch": 1, "at": "q = (1/11, 0, 1/7)", "equivalent_wavevectors": 8, "frequency_cm-1": 13, "speed_km_per_s": 1.8, "lifetime_ps": 320, "percent_of_heat": 2.6}, {"branch": 3, "at": "q = (0, 0, 1/7)", "equivalent_wavevectors": 2, "frequency_cm-1": 19, "speed_km_per_s": 4.0, "lifetime_ps": 250, "percent_of_heat": 2.6}, {"branch": 2, "at": "q = (1/11, 0, 0)", "equivalent_wavevectors": 4, "frequency_cm-1": 16, "speed_km_per_s": 2.8, "lifetime_ps": 180, "percent_of_heat": 2.2}, {"branch": 1, "at": "q = (1/11, 0, 2/7)", "equivalent_wavevectors": 8, "frequency_cm-1": 22, "speed_km_per_s": 2.6, "lifetime_ps": 130, "percent_of_heat": 1.8}, {"branch": 1, "at": "q = (1/11, 1/11, 1/7)", "equivalent_wavevectors": 8, "frequency_cm-1": 18, "speed_km_per_s": 2.3, "lifetime_ps": 150, "percent_of_heat": 1.8}], "heat_capacity_weighted_anharmonic_linewidth_percent_of_frequency": 1.9, "cubic_forces_at_classical_thermal_displacements_percent_of_harmonic": 19, "four_phonon_percent_of_heat_carrying_phonons_scattering": 18, "tunnelling_percent_of_conductivity": 1}, "ground_state": {"method": "r²SCAN", "program": "dft", "energy_above_hull_meV_per_atom": 0, "magnetic_order": "none"}, "notes_on_the_results": {"notes": ["The conductivity would be 25% higher without four-phonon scattering, and 1% lower in the relaxation-time approximation.", "Our own correction for the longest sound waves, which phono3py's mesh samples poorly, gives 11% of the conductivity.", "By the fitted force constants, the lowest optical mode at Γ is 85 cm⁻¹, moving the atoms mostly perpendicular to c, with 44% of its kinetic energy on Cu, 36% on S and 16% on In; and the lowest mode of the waves that double the cell, at q = (1/2, 0, 1/2), is 48 cm⁻¹, with 38% of its kinetic energy on In, 26% on S, 20% on Ge and 17% on Cu. A mode can be low because its atoms are heavy, so these shares needn't show which atom is held most loosely.", "A separate calculation of its harmonic spectrum, by frozen waves, found no imaginary mode at its own wavevectors."]}, "run_times": {"this_property": ["Drawing of randomly displaced supercells: 2 s on 4 vCPUs (Intel Xeon).", "r²SCAN single point, 52 runs: from 7 s (21 atoms, 32 k-points) to 18 s (35 atoms, 24 k-points) on 16 vCPUs (AMD EPYC), summing to 8.3 min.", "r²SCAN single point, 158 runs: from 13 s (21 atoms, 12 k-points) to 28 s (35 atoms, 9 k-points) on 4 vCPUs (AMD EPYC), summing to 55 min.", "r²SCAN DFPT permittivity and Born charges with their ground state (7 atoms, 5×5×5 k-mesh, further k-points of its own for the field's response): 17 s on 16 vCPUs (AMD EPYC).", "phono3py and FourPhonon, phonon Boltzmann transport with three-phonon scattering and randomly sampled four-phonon processes, after a fit of force constants to given forces (7 atoms, 1,694 three-phonon q-points): 4.7 min on 16 vCPUs (AMD EPYC).", "Together these used 7.2 vCPU-hours."]}}